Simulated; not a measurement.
{"formula": "La3BiO2", "space_group": "I4/mmm", "property": "relaxed structure and formation energy", "method": {"name": "r²SCAN", "program": "our DFT code", "known_error": "On oxides and halides in our tests, it missed measured formation enthalpies by 0.07 eV per atom and volumes by 1% on average. Its competing phases and elements may have used any of our builds. Put on one zero, their energies agreed within 0.13 meV per atom in nine of ten, but about one magnetic run in fifty ended in another state."}, "notes": ["A learned potential took the relaxation's first steps, and DFT finished it. No distortion of lower symmetry was looked for, except any that an order of spins or orbitals brings, so the crystal may be unstable against one.", "The values with spin–orbit coupling rest on a further run, with no atom moved. All the others leave it out. In our tests on six compounds, our DFT code and VASP differed by 0.01 eV per atom on average in the coupling's effect on the formation energy.", "The hull is built from a list of measured and predicted phases of these elements, in the same method. Most of those were relaxed by a learned potential and then loosely by DFT, which in a few left the potential's cell as it was.", "Without spin–orbit coupling, which lowers free atoms of Tl, Pb, Bi and Po, the cohesive energy is too high.", "The states at the Fermi level are averaged over about 0.1 eV.", "A label such as La1 counts that element's sites, in the structure's order.", "The formation energy is relative to double hcp La, rhombohedral Bi and O₂ molecules.", "Our list of phases has no other structure of this formula, so none was compared."], "structure": {"cell": {"a": 4.835, "c": 12.297}, "sites": [["La", "2a", 0, 0, 0], ["La", "4d", 0, 0.5, 0.25], ["Bi", "2b", 0, 0, 0.5], ["O", "4e", 0, 0, 0.1983]], "relaxed_in": "r²SCAN", "before_relaxation": {"source": "a calculated one from the Alexandria database", "space_group": "I4/mmm", "cell": {"a": 4.852, "c": 12.272}, "sites": [["La", "2a", 0, 0, 0], ["La", "4d", 0, 0.5, 0.25], ["Bi", "2b", 0, 0, 0.5], ["O", "4e", 0, 0, 0.1994]]}}, "values": {"formation_energy_eV_per_atom": -2.421, "energy_above_hull_meV_per_atom": 96, "cohesive_energy_eV_per_atom": 5.71, "band_gap_eV": 0.0, "states_at_fermi_level_per_eV_per_atom": 0.63, "unenhanced_sommerfeld_coefficient_mJ_per_K2_per_mol_of_atoms": 1.49, "density_g_per_cm3": 7.6, "volume_Å3_per_atom": 23.95, "magnetic_order": "none", "formation_energy_with_spin_orbit_eV_per_atom": -2.408, "band_gap_with_spin_orbit_eV": 0.0, "states_at_fermi_level_with_spin_orbit_per_eV_per_atom": 0.63, "dimensions_of_bonding": 3, "is_polar": false, "nearest_neighbours_Å": {"La–O": 2.44, "La–Bi": 3.42}, "neighbours": {"La1": "2 O at 2.44 Å (180° apart), 4 Bi at 3.42 Å and 8 La at 3.91 Å", "La2": "4 O at 2.50 Å, 8 La (4 at 3.42 and 4 at 3.91 Å) and 4 Bi at 3.91 Å", "Bi": "12 La (4 at 3.42 and 8 at 3.91 Å)", "O": "5 La (1 at 2.44 and 4 at 2.50 Å) [OLa₅ square pyramid]"}, "lowest_mixture_of_other_formulas": [{"formula": "La9Bi5O5", "space_group": "P4/n", "share_of_atoms": 0.633, "formation_energy_eV_per_atom": -2.359, "structure_is_by_analogy": true}, {"formula": "La2O3", "space_group": "P-3m1", "share_of_atoms": 0.278, "formation_energy_eV_per_atom": -3.683, "structure_is_from": "the Materials Project"}, {"formula": "La", "share_of_atoms": 0.089}], "energy_above_that_mixture_meV_per_atom": 96}, "notes_on_the_results": {"notes": ["Through its 2 O, La1 shares corners with 8 La (La–O–La 105°). Through its 4 O, La2 shares edges with 4 La, and corners with 8 La (La–O–La 105 to 151°). That count leaves out Bi.", "No lower state came from starting with parallel or opposed spins. The first, coarse run had moments, which died in the relaxation."]}, "run_times": {"relaxation_and_ground_state": ["The learned potential PET-MAD, first guess at the structure, which DFT may not use (6 atoms): 12 s on 4 vCPUs (AMD EPYC).", "Our DFT code, r²SCAN single point, 11 runs: from 5 s (6 atoms, 75 k-points, spin-polarised) to 20 s (12 atoms, 100 k-points, spin-polarised, light settings) on 4 vCPUs (AMD EPYC), summing to 2.1 min.", "Our DFT code, r²SCAN single point (12 atoms, 128 k-points, spin-polarised, light settings): 10 s on 16 vCPUs (AMD EPYC).", "Our DFT code, r²SCAN relaxation, 3 runs (6 atoms): from 8 s (600 k-points, 4 steps) to 13 s (256 k-points, spin-polarised, 5 steps) on 16 vCPUs (AMD EPYC), summing to 33 s.", "Our DFT code, r²SCAN single point with band energies (6 atoms, 288 k-points, bands at 153 k-points): 14 s on 4 vCPUs (AMD EPYC).", "Our DFT code, r²SCAN single point with density of states (6 atoms, 147 k-points, 1,176-point k-mesh for the density of states): 10 s on 4 vCPUs (AMD EPYC).", "Our DFT code, r²SCAN+SOC single point with density of states (6 atoms, 147 k-points, 1,176-point k-mesh for the density of states): 20 s on 16 vCPUs (AMD EPYC).", "Together these used 28 vCPU-minutes."]}}